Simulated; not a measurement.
{"formula": "Cs2Be3S4", "space_group": "Ibam", "property": "electric field gradients and quadrupole couplings", "method": {"name": "r²SCAN", "program": "dft", "known_error": "In our tests on 74 crystals, 83 quadrupole couplings of various elements lay typically 10% from the measured ones, and within 25% four times in five, though small ones can be far off."}, "notes": ["The gradients are for atoms at rest. Vzz is the tensor's principal value of largest size. A coupling is the size of eQVzz/h, for the isotope's tabulated quadrupole moment Q (Stone, IAEA, INDC(NDS)-0833, 2021). A site's number counts its element's sites in the structure's order.", "The remaining notes are on the crystal's structure and ground state.", "The gap in r²SCAN is typically 20 to 30% too narrow, by our tests."], "caution": "Some of these results are doubtful; see the notes after them.", "structure": {"cell": {"a": 5.35, "b": 10.548, "c": 13.86}, "sites": [["Cs", "8j", 0.2376, 0.3776, 0], ["Be", "4a", 0, 0, 0.25], ["Be", "8g", 0, 0.2645, 0.25], ["S", "16k", 0.2236, 0.1332, 0.1689]], "relaxed_in": "r²SCAN", "starting_structure": "a guess, made by putting other elements into another crystal's structure, and relaxing or resizing it with learned potentials"}, "values": {"sites": {"Cs": {"Vzz_1e21_V_per_m2": -9.38, "asymmetry": 0.16, "isotope": "133Cs", "quadrupole_coupling_size_MHz": 0.778, "highest_NQR_line_MHz": 0.166}, "Be1": {"Vzz_1e21_V_per_m2": 0.14, "asymmetry": 0.08, "isotope": "9Be", "quadrupole_coupling_size_MHz": 0.179, "highest_NQR_line_MHz": 0.09}, "Be2": {"Vzz_1e21_V_per_m2": 0.052, "asymmetry": 0.05, "isotope": "9Be", "quadrupole_coupling_size_MHz": 0.067, "highest_NQR_line_MHz": 0.034}, "S": {"Vzz_1e21_V_per_m2": 3.35, "asymmetry": 0.81, "Vzz_axis": "at 27° to its shortest bond (to Be)", "isotope": "33S", "quadrupole_coupling_size_MHz": 5.61, "highest_NQR_line_MHz": 3.1}}}, "ground_state": {"method": "r²SCAN", "program": "dft", "energy_above_hull_meV_per_atom": 3, "magnetic_order": "none"}, "notes_on_the_results": {"notes": ["By Löwdin's projections, S's p orbital along the axis of Vzz holds 1.45 electrons, and the two across it 1.57 each on average. These counts move charge from anions to cations, so they compare only between sites with like neighbours, and to about 0.03 electron. In our tests an imbalance of under 0.2 electron followed the gradient poorly.", "Where the asymmetry is near 1, Vzz's sign and axis say little."]}, "run_times": {"this_property": ["r²SCAN single point with electric field gradients (18 atoms, 135 k-points): 38 s on 4 vCPUs (Intel Xeon).", "r²SCAN single point (18 atoms, 135 k-points): 41 s on 4 vCPUs (Intel Xeon).", "Together these used 5.3 vCPU-minutes."]}}